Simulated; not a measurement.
{"formula": "TaVO5", "space_group": "Pnma", "property": "pair of antisites", "of": {"defect": "Ta and V on each other's sites", "charge": 0}, "method": {"name": "r²SCAN supercell, relaxed in a fixed cell", "program": "dft", "known_error": "It wasn't checked against measurement; in seven tests a larger cell changed it by up to 0.34 eV, and may change it by more where the two atoms aren't neighbours or leave their sites."}, "notes": ["Two nearby atoms of unlike elements, from among Ta and V, were exchanged in a supercell of 112 atoms that repeats every 13.1 Å, and all atoms were relaxed in the fixed cell.", "Only the neutral defect was calculated, though in a crystal with a gap a charged one may cost less.", "The values leave out spin–orbit coupling.", "The remaining notes are on the crystal's structure and ground state.", "In our tests on thirteen oxides of pentavalent V, the gap in r²SCAN was from 13% narrower than the measured one to 30% wider, and more often wider."], "values": {"energy_to_exchange_two_nearby_atoms_eV": 1.61}, "structure": {"cell": {"a": 11.896, "b": 5.549, "c": 6.975}, "sites": [["Ta", "4c", 0.0586, 0.25, 0.1573], ["V", "4c", 0.3456, 0.25, 0.9701], ["O", "4a", 0, 0, 0], ["O", "4c", 0.2046, 0.25, 0.0276], ["O", "4c", 0.4233, 0.25, 0.1767], ["O", "8d", 0.1238, -0.0006, 0.3417]], "relaxed_in": "r²SCAN", "starting_structure": "a measured one from the Crystallography Open Database"}, "ground_state": {"method": "r²SCAN", "program": "dft", "energy_above_hull_meV_per_atom": 0, "magnetic_order": "none"}, "notes_on_the_results": {"notes": ["The cheapest pair is Ta–V (3.66 Å), whose exchange takes 1.61 eV.", "The mean distance to the atoms that were nearest to each site goes from 1.97 to 1.90 Å with V on Ta's site and from 1.70 to 1.84 Å with Ta on V's site.", "The crystal's gap in r²SCAN is 2.56 eV, and the swap leaves no level deep in it, and no free electrons or holes.", "A learned potential (PET-OMat) finds the crystal itself ready to distort, which may be its own error, so DFT started from the undistorted crystal. Other minima weren't looked for, and one may be lower. Also relaxed: Ta–V (3.63 Å), 0.06 eV higher; Ta–V (3.71 Å), 0.14 eV higher."]}, "run_times": {"this_property": ["The learned potential PET-OMat, relaxations of a supercell with an antisite pair (112 atoms, 3 defect positions): 2.9 min on 16 vCPUs (AMD EPYC).", "r²SCAN relaxation in a fixed cell, 4 runs (112 atoms, 4 k-points): from 4.3 min (4 steps) to 15 min (13 steps) on 16 vCPUs (AMD EPYC), summing to 41 min.", "r²SCAN single point, 9 runs (112 atoms): from 52 s (2×2×2 k-mesh) to 4.0 min (4 k-points, spin-polarised) on 16 vCPUs, summing to 26 min.", "r²SCAN single point, 2 runs (28 atoms): 10 s (16 k-points) and 13 s (32 k-points) on 4 vCPUs (AMD EPYC).", "Together these used 19 vCPU-hours.", "Its runs, timed or not, include those on the perfect crystal."]}}